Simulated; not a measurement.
{"formula": "RaSrAs6", "space_group": "Cm", "property": "electric field gradients and quadrupole couplings", "method": {"name": "r²SCAN+rVV10", "program": "dft", "known_error": "In our tests on 74 crystals, 83 quadrupole couplings of various elements lay typically 10% from the measured ones, and within 25% four times in five, though small ones can be far off."}, "notes": ["The gradients are for atoms at rest. Vzz is the tensor's principal value of largest size. A coupling is the size of eQVzz/h, for the isotope's tabulated quadrupole moment Q (Stone, IAEA, INDC(NDS)-0833, 2021). A site's number counts its element's sites in the structure's order.", "We haven't compared a gradient at Ra with measurement, so the known error doesn't cover it.", "The values leave out spin–orbit coupling.", "The remaining notes are on the crystal's structure and ground state.", "Nearly all the compounds of Ra from which the hull is built are copies of like elements' compounds, so a missing competing phase is likelier than usual."], "caution": "Some of these results are doubtful; see the notes after them.", "structure": {"cell": {"a": 10.09, "b": 7.778, "c": 6.022, "beta": 113.04}, "sites": [["Ra", "2a", 0, 0, 0], ["Sr", "2a", 0.3271, 0, 0.6723], ["As", "2a", 0.6588, 0, 0.5385], ["As", "2a", 0.6662, 0, 0.1309], ["As", "4b", 0.0245, 0.2394, 0.5307], ["As", "4b", 0.303, 0.2301, 0.1623]], "relaxed_in": "r²SCAN+rVV10", "starting_structure": "a guess, made by putting other elements into another crystal's structure, with its cell estimated from like compounds, by learned potentials and a fit to DFT's volumes"}, "values": {"sites": {"Ra": {"Vzz_1e21_V_per_m2": -9.4, "asymmetry": 0.78}, "Sr": {"Vzz_1e21_V_per_m2": 2.2, "asymmetry": 0.86, "isotope": "87Sr", "quadrupole_coupling_size_MHz": 16.2, "highest_NQR_line_MHz": 2.53}, "As1": {"Vzz_1e21_V_per_m2": -17.6, "asymmetry": 0.04, "Vzz_axis": "at 70° to its shortest bond (to As)", "isotope": "75As", "quadrupole_coupling_size_MHz": 132, "highest_NQR_line_MHz": 66.2}, "As2": {"Vzz_1e21_V_per_m2": -16.4, "asymmetry": 0.17, "Vzz_axis": "at 67° to its shortest bond (to As)", "isotope": "75As", "quadrupole_coupling_size_MHz": 123, "highest_NQR_line_MHz": 61.9}, "As3": {"Vzz_1e21_V_per_m2": -30.3, "asymmetry": 0.53, "Vzz_axis": "at 89° to its shortest bond (to As)", "isotope": "75As", "quadrupole_coupling_size_MHz": 228, "highest_NQR_line_MHz": 119}, "As4": {"Vzz_1e21_V_per_m2": -31.7, "asymmetry": 0.51, "Vzz_axis": "at 87° to its shortest bond (to As)", "isotope": "75As", "quadrupole_coupling_size_MHz": 239, "highest_NQR_line_MHz": 124}}}, "ground_state": {"method": "r²SCAN+rVV10", "program": "dft", "energy_above_hull_meV_per_atom": 24, "magnetic_order": "none"}, "notes_on_the_results": {"notes": ["By Löwdin's projections, As1's p orbital along the axis of Vzz holds 1.30 electrons, and the two across it 0.98 each on average; As3's p orbital along the axis of Vzz holds 1.52 electrons, and the two across it 1.01 each on average; As4's p orbital along the axis of Vzz holds 1.50 electrons, and the two across it 1.00 each on average. These counts move charge from anions to cations, so they compare only between sites with like neighbours, and to about 0.03 electron. In our tests such counts followed large changes of a gradient, but not always those of about 10%.", "At Ra and Sr, a coarser mesh of k-points may change the gradient by up to a quarter, or by 0.04 × 10²¹ V/m² where it is small.", "Where the asymmetry is near 1, Vzz's sign and axis say little.", "The remaining notes are on the crystal's structure and ground state.", "The ground state's bands, in r²SCAN+rVV10, touch or overlap only slightly, and that functional can close a real gap."]}, "run_times": {"this_property": ["r²SCAN+rVV10 single point with electric field gradients, 2 runs (8 atoms): 64 s (891 k-points) and 89 s (1,815 k-points) on 16 vCPUs (Intel Xeon).", "r²SCAN+rVV10 single point (8 atoms, 384 k-points): 46 s on 16 vCPUs (Intel Xeon).", "Together these used 53 vCPU-minutes."]}}